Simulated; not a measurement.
{"formula": "Th7Ni3", "space_group": "P6_3mc", "property": "electric field gradients and quadrupole couplings", "method": {"name": "r²SCAN", "program": "our DFT code", "known_error": "In our tests on 74 crystals, 83 quadrupole couplings of various elements lay typically 10% from the measured ones, and within 25% four times in five, though small ones can be far off."}, "notes": ["The gradients are for atoms at rest. Vzz is the tensor's principal value of largest size. A coupling is the size of eQVzz/h, for the isotope's tabulated quadrupole moment Q (Stone, IAEA, INDC(NDS)-0833, 2021). A site's number counts its element's sites in the structure's order.", "Spin–orbit coupling is left out, which can move the gradients at and beside Th. In our tests it moved some heavy elements' by next to nothing, and Bi's in Bi₂Se₃ by over half.", "The gradient at Ni is less sure than the known error says. In our repeats of gradients over 0.3 × 10²¹ V/m² that passed our other checks, our DFT code's and VASP's sizes differed by over a quarter at 17 of 48 sites of Ni and 12 of 44 of Ir, against 4% of all others.", "We haven't compared a gradient at Th1, Th2 and Th3 with measurement, so the known error doesn't cover it."], "structure": {"cell": {"a": 9.817, "c": 6.207}, "sites": [["Th", "2b", "1/3", "2/3", 0], ["Th", "6c", 0.1272, 0.8728, 0.1639], ["Th", "6c", 0.4555, 0.5445, 0.4667], ["Ni", "6c", 0.1861, 0.8139, 0.7304]], "relaxed_in": "r²SCAN", "starting_structure": "a measured one from the Crystallography Open Database"}, "values": {"sites": {"Th1": {"Vzz_1e21_V_per_m2": -5.87, "asymmetry": 0.0, "isotope": "229Th", "quadrupole_coupling_size_MHz": 441, "highest_NQR_line_MHz": 132}, "Th2": {"Vzz_1e21_V_per_m2": 17.3, "asymmetry": 0.01, "isotope": "229Th", "quadrupole_coupling_size_MHz": 1304, "highest_NQR_line_MHz": 391}, "Th3": {"Vzz_1e21_V_per_m2": 19.9, "asymmetry": 0.35, "isotope": "229Th", "quadrupole_coupling_size_MHz": 1493, "highest_NQR_line_MHz": 437}, "Ni": {"Vzz_1e21_V_per_m2": 4.22, "asymmetry": 0.3, "Vzz_axis": "at 50° to its shortest bond (to Th)", "isotope": "61Ni", "quadrupole_coupling_size_MHz": 16.5, "highest_NQR_line_MHz": 8.38}}}, "ground_state": {"method": "r²SCAN", "program": "our DFT code", "energy_above_hull_meV_per_atom": 0, "magnetic_order": "none"}, "notes_on_the_results": {"notes": ["By Löwdin's projections, Ni's d orbitals hold 8.77 electrons, and dxy + dx²−y² − (dxz + dyz)/2 − dz² is +0.04, with z along the axis of Vzz. These counts move charge from anions to cations, so they compare only between sites with like neighbours, and to about 0.03 electron. A positive imbalance makes Vzz more positive, but uneven p orbitals, which aren't counted, often outweigh it.", "At Th1, Th2 and Th3, a coarser mesh of k-points may change the gradient by up to a quarter, or by 0.04 × 10²¹ V/m² where it is small."]}, "run_times": {"this_property": ["Our DFT code, r²SCAN single point with electric field gradients, 2 runs (20 atoms): 26 s (200 k-points) and 53 s (490 k-points) on 16 vCPUs (AMD EPYC).", "Our DFT code, r²SCAN single point (20 atoms, 200 k-points): 37 s on 16 vCPUs (AMD EPYC).", "Together these used 31 vCPU-minutes."]}}